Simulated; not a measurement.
{"formula": "Na2BiInS4", "space_group": "P2/m", "property": "refractive index and optical absorption", "method": {"name": "r²SCAN by independent particles, moved to HSE06's gap, without excitons, local fields, phonons or spin–orbit coupling", "program": "dft", "known_error": "In our tests on 54 crystals with direct gaps over 1.2 eV, it missed the refractive index measured below the gap by 3% on average, while Abbe numbers were about a quarter too high, and absorption near the edge was often only half the measured."}, "notes": ["If p, d or f levels of Bi form a band edge, spin–orbit coupling mixes them, which can shrink the spread between polarisations.", "The onsets share the error of HSE06's gap. In our tests on 150 semiconductors to which it gave 1 to 4 eV, HSE06 missed the measured gap by 0.3 eV on average, and was up to about 1 eV too narrow in ionic ones.", "Coordinates of k are in the reciprocal axes of the conventional cell."], "caution": "Some of these results are doubtful; see the notes after them.", "structure": {"cell": {"a": 6.843, "b": 3.931, "c": 7.07, "beta": 108.7}, "sites": [["Na", "1a", 0, 0, 0], ["Na", "1e", 0.5, 0.5, 0], ["Bi", "1f", 0, 0.5, 0.5], ["In", "1g", 0.5, 0, 0.5], ["S", "2m", 0.2602, 0, 0.7335], ["S", "2n", 0.2728, 0.5, 0.2759]], "relaxed_in": "r²SCAN", "starting_structure": "a calculated one from the Alexandria database"}, "values": {"refractive_index_at_long_wavelengths": 2.62, "electronic_permittivity": 6.86, "refractive_index_at_589_nm": 2.85, "refractive_index_at_589_nm_by_polarisation": {"nearly perpendicular to the ab plane": 2.67, "along b": 2.91, "at 3° from a": 2.96}, "birefringence_at_long_wavelengths": 0.202, "birefringence_at_589_nm": 0.286, "abbe_number": null, "onset_of_direct_absorption_at_1_per_μm_eV": 2.74, "onset_above_band_gap_eV": 0.85, "onset_of_direct_absorption_at_10_per_μm_eV": 3.18, "direct_absorption_at_589_nm_per_μm": 0, "efficiency_of_an_ideal_solar_cell_0.5_μm_thick_by_direct_absorption_percent": 5.1}, "ground_state": {"method": "r²SCAN", "program": "dft", "energy_above_hull_meV_per_atom": 18, "magnetic_order": "none"}, "notes_on_the_results": {"notes": ["Every transition is moved up by 0.40 eV, which makes the least direct gap 2.71 eV, as in HSE06. The band gap in HSE06 is 1.89 eV, and without phonons nothing is absorbed between the two.", "The transition across r²SCAN's least direct gap, at the zone-boundary point k = (0.5, 0, 0), is allowed: its Kane energy 2|p|²/m is 1.35 eV, as a mean over polarisations.", "Some polarisation reaches 1 per μm at 2.71 eV, and at 2.99 eV all of them do, a spread of 0.29 eV. The first polarisation lies nearly perpendicular to the bc plane and the last nearly perpendicular to the ab plane, 82° apart.", "Up to 10 eV, the mean ε₂, smoothed by 0.1 eV, has peaks of 2.8 at 3.3 eV and 15 at 4.5 eV.", "The mean index rises by 0.2261 from 656 to 486 nm, for an Abbe number of 8.2, which doesn't count, since the crystal absorbs at or near those wavelengths.", "Sunlight (AM1.5G) offers 17.3 mA/cm² above the band gap of 1.89 eV, of which a film 500 nm thick on a mirror, with no reflection at its front, absorbs 3.6 by direct transitions. With only the radiative loss of a perfect absorber with that gap, a film's efficiency would be 5.1%. With so indirect a gap a real film also absorbs with a phonon's help, as silicon does, and could be far more efficient.", "Spin–orbit coupling, which is left out, narrows the least direct gap by 0.41 eV, and may move the onsets by as much. A solar cell's efficiency could be far from this one.", "The remaining notes are on the crystal's structure and ground state.", "Spin–orbit coupling narrows the gap in r²SCAN little, if at all. In our tests on such compounds of Pb, Bi or Po, that gap was typically 20 to 30% narrower than HSE06's, which may itself be too wide."]}, "run_times": {"this_property": ["HSE06 single point with band energies (8 atoms, 54 k-points, bands at 6 k-points): 15 s on 16 vCPUs (Intel Xeon).", "r²SCAN single point with independent-particle optics (8 atoms, 96 k-points, 24-point k-mesh for the optics, 70 bands, k·p interpolation between the k-points): 15 s on 4 vCPUs (AMD EPYC).", "r²SCAN single point with independent-particle optics (8 atoms, 96 k-points, 1 k-point for the optics, 14 empty bands): 10 s on 4 vCPUs (Intel Xeon).", "Together these used 5.7 vCPU-minutes."]}}